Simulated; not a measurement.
{"formula": "ScHf3Zr3", "space_group": "P6_3/m", "property": "optical response and colour of a metal", "method": {"name": "r²SCAN", "program": "dft", "known_error": "In our tests on 21 metals, its reflectance near 633 nm missed the measured one by 4 percentage points in the median, but by 19 to 28 in copper, TiN and AuAl₂, and in an earlier test by 38 in VN."}, "notes": ["The spectrum is that of independent particles, without local fields or spin–orbit coupling. The free electrons' damping isn't calculated, but taken as 0.1 eV. The transitions between bands are smeared by 0.1 eV, and their lifetimes, which would smooth peaks and dips, are left out.", "A reflectance is a flat surface's at normal incidence, and the colour is that of its mirror reflection in daylight. They and ε are means over polarisations. The film is free-standing and has that mean ε, and the sunlight is AM1.5G. The sphere is far smaller than the wavelength, and a value for a range is a mean over photon energy. The dip is the lowest clear local minimum from 390 to 750 nm, and its place is only rough.", "The lowest plasmon is taken as the first energy at which ε₁ rises through zero with an ε₂ under 2, or under 5 if that zero is sharp. The strongest peak of energy loss can lie far higher. Over 8 eV ε₁ often grazes zero, so the plasmon can be many eV wide, and another zero could have counted. Its energy hasn't been tested against measurement."], "structure": {"cell": {"a": 8.566, "c": 5.076}, "sites": [["Sc", "2c", "1/3", "2/3", 0.25], ["Hf", "6h", 0.046, 0.2337, 0.25], ["Zr", "6h", 0.4699, 0.3774, 0.25]], "relaxed_in": "r²SCAN", "starting_structure": "a calculated one from the Alexandria database"}, "values": {"unscreened_plasma_energy_of_free_electrons_eV": 2.98, "least_unscreened_plasma_energy_over_polarisations_eV": 2.81, "polarisation_of_plasmon_and_onset": "along c", "lowest_plasmon_eV": 9.33, "interband_onset_eV": null, "reflectance_percent": {"450 nm": 57, "550 nm": 59, "633 nm": 57, "650 nm": 56}, "permittivity_at_633_nm": {"ε1": 2.2, "ε2": 27}, "dip_in_reflectance": {"wavelength_nm": 740, "reflectance_percent": 55}, "interband_ε2": {"0.5 eV": 46, "0.75 eV": 50, "1 eV": 43, "1.25 eV": 32, "1.5 eV": 26, "2 eV": 26, "3 eV": 17, "5 eV": 6.5}, "colour_CIELAB": {"L*": 81, "a*": -2, "b*": 1, "C*": 2}, "sunlight_absorbed_by_an_opaque_piece_percent": 41, "daylight_through_a_10_nm_film_percent": 17, "width_of_hyperbolic_range_eV": 0.0, "absorption_of_a_small_sphere_in_water_um2_per_um3": {"400 to 700 nm": 12, "700 to 1350 nm": 4.6}, "mean_interband_ε2_from_800_to_2500_nm": 40}, "ground_state": {"method": "r²SCAN", "program": "dft", "energy_above_hull_meV_per_atom": 12, "magnetic_order": "none"}, "notes_on_the_results": {"notes": ["The free electrons' plasma energy is 2.98 eV (2.8 across c and 3.3 along c). The plasmon is given for light polarised along c, where the crystal conducts best. That polarisation's ε₁ first rises through zero at 0.43 eV, but with an ε₂ of 71 that is too damped to count as a plasmon. The lowest zero that is sharp, or has little loss, is the plasmon at 9.33 eV. By axis, the lowest plasmons are: 7.54 eV (a zero at 0.63 eV is too damped) across c and none under 8 eV (a zero at 0.43 eV is too damped) along c.", "For light polarised along c, the ε₂ of the transitions between bands is already over 1 at 0.3 eV, the lowest energy that is looked at, so no onset is given. A clear window, in which it stays under 1 just above the plasmon, is looked for only where the plasmon lies under 5 eV.", "At 633 nm, by axis, ε is 8.0 + 23i across c and −9.5 + 34i along c. Depending on the polarisation, it reflects 52% across c and 67% along c, a contrast of 15 points.", "The absorption of a small sphere of it in water has no strong, clear peak between 0.5 and 5 eV, but rises to 82 μm² per μm³ by 5 eV. The sphere's plasmon needs ε₁ near −3.5 and a small ε₂.", "From 1.77 eV to 2.48 eV, ε₁ is negative for one polarisation and positive for another, and that is the widest of several such stretches. But to count as hyperbolic it has to be larger in size than ε₂ in both, and no such range is 0.05 eV wide. Within that stretch it comes nearest at 2.00 eV, where ε is 8.0 + 24i across c and −11 + 31i along c."]}, "run_times": {"this_property": ["r²SCAN single point with independent-particle optics (14 atoms, 225 k-points, 288 bands, k·p interpolation between the k-points): 5.2 min on 4 vCPUs (Intel Xeon)."]}}